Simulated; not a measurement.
{"formula": "Bi2TeSI2", "space_group": "Pm", "property": "effective masses", "method": {"name": "r²SCAN+rVV10 without spin–orbit coupling or phonons, as the bare bands' conductivity masses, averaged over each edge's carriers at 300 K", "program": "The DFT code and BoltzTraP2 26.3.1", "known_error": "In our tests on two lead chalcogenides, of whose gaps spin–orbit coupling takes much, masses without it were about four times the measured ones or more."}, "notes": ["The layers lie in the ab plane.", "A carrier's mass is the harmonic mean over directions.", "The distance to the next band is the least at one k-point, among the states within 0.1 eV of the edge.", "Coordinates of k are in the reciprocal axes of the conventional cell.", "The remaining notes are on the crystal's structure and ground state.", "Without spin–orbit coupling, the gap in r²SCAN+rVV10 of a compound of Pb, Bi or Po can be far wider than the real one, as it is in PbTe and Bi₂Te₃.", "With spin–orbit coupling a gap in r²SCAN+rVV10 is usually too narrow, so it needn't be nearer the real one than the gap without."], "caution": "Some of these results are doubtful; see the notes after them.", "values": {"electron_mass_mₑ": 0.33, "electron_masses_by_direction_mₑ": {"along b": 0.21, "at 11° from a": 0.26, "at 11° from the normal to the ab plane": 1.7}, "electron_mass_within_layers_mₑ": 0.24, "electron_density_of_states_mass_mₑ": 0.41, "effective_density_of_conduction_states_at_300_K_per_cm3": 6.6e+18, "conduction_bottom_at": "zone-boundary point k = (0, 0, 0.5)", "distance_to_the_next_conduction_band_eV": 0.54, "hole_mass_mₑ": 1.5, "hole_masses_by_direction_mₑ": {"along b": 0.95, "at 17° from the normal to the bc plane": 1.6, "at 17° from c": 3.2}, "hole_mass_within_layers_mₑ": 1.2, "hole_density_of_states_mass_mₑ": 4.3, "effective_density_of_valence_states_at_300_K_per_cm3": 2.2e+20, "valence_top_at": "near k = (0.42, 0.08, −0.05)", "distance_to_the_next_valence_band_eV": 0.24}, "structure": {"cell": {"a": 7.563, "b": 4.252, "c": 6.853, "beta": 90.43}, "sites": [["Bi", "1a", 0, 0, 0], ["Bi", "1b", 0.4404, 0.5, 0.0349], ["Te", "1a", 0.2915, 0, 0.3008], ["S", "1b", 0.1492, 0.5, 0.8062], ["I", "1a", 0.628, 0, 0.7397], ["I", "1b", 0.8126, 0.5, 0.2885]], "relaxed_in": "r²SCAN+rVV10", "starting_structure": "a calculated one from the Open Quantum Materials Database"}, "ground_state": {"method": "r²SCAN+rVV10", "program": "dft", "energy_above_hull_meV_per_atom": 30, "magnetic_order": "none"}, "notes_on_the_results": {"notes": ["Spin–orbit coupling, which is left out, takes much of HSE06's gap, so the real masses may be far from these, and even several times lighter."]}, "run_times": {"this_property": ["r²SCAN+rVV10 single point with band energies, 3 runs (6 atoms, 48 k-points): from 14 s (bands at 1 k-point) to 38 s (bands at 89 k-points) on 4 vCPUs (Intel Xeon), summing to 71 s.", "r²SCAN+rVV10 single point with band energies, 4 runs (6 atoms, 48 k-points): from 17 s (bands at 284 k-points) to 22 s (bands at 320 k-points) on 16 vCPUs (Intel Xeon), summing to 82 s.", "BoltzTraP2, band interpolation and Boltzmann transport (6 atoms, 4 bands, 663 irreducible k-points): 28 s on 4 vCPUs (AMD EPYC).", "Together these used 28 vCPU-minutes."]}}